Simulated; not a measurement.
{"formula": "Fr3AmF8", "space_group": "I4/mmm", "property": "magnetic ground state among collinear orders", "method": {"name": "r²SCAN", "program": "dft", "known_error": "On compounds of Ce, Yb and the actinides in our tests, it told rightly whether a magnet has a net moment or is an antiferromagnet in 29 of 41, and gave moments to 30 of 43 that have no magnetic order."}, "notes": ["The moments are spins alone, and a site's is that within a sphere whose radius is about 0.4 of its atom's shortest bond.", "The values with spin–orbit coupling rest on a further run, with no atom moved and the spins started along c. All the others leave it out.", "Nearly all the compounds of Am and Fr from which the hull is built are copies of like elements' compounds, so a missing competing phase is likelier than usual.", "A partly filled 5f shell has several states in r²SCAN, and a calculation can end in one that is up to 0.1 eV per atom above the lowest, with another gap and another ranking of the magnetic orders. In our tests against measurement, r²SCAN bound trivalent americium too weakly, by about 0.8 eV for each Am atom, and tetravalent by 0.4. So it can make americium divalent where it really isn't.", "The moments on americium are the spins alone, without the orbital moment. In trivalent americium, the usual kind, the orbital moment cancels the spin, so americium may really have no moment.", "r²SCAN puts the filled 5f levels of americium too high and the empty ones too low, so the real gap may be much wider than r²SCAN's, as it was by 1.5 to 2 eV in our tests of three dioxides."], "caution": "Some of these results are doubtful; see the notes after them.", "values": {"magnetic_order": "ferromagnetic", "kind_of_order_is_decided_in_this_method": false, "net_moment_μB_per_formula_unit": 4.0, "magnetisation_T": 0.17, "site_moments_μB": {"Am": 3.83}, "with_spin_orbit": {"sizes_of_spin_moments_μB": {"Am": 3.61}, "net_spin_moment_μB_per_formula_unit": 3.83}, "without_it_on_the_same_k_points": {"sizes_of_spin_moments_μB": {"Am": 3.83}, "net_spin_moment_μB_per_formula_unit": 4.0}, "list_of_orders": [{"order": "parallel spins", "energy_meV_per_magnetic_atom": 0}, {"order": "spins opposed in all of the Am–Am pairs at 6.53 Å and half at 7.97 Å", "energy_meV_per_magnetic_atom": 0.1}, {"order": "spins opposed in none of the Am–Am pairs at 6.53 Å and all at 7.97 Å", "energy_meV_per_magnetic_atom": 0.1}, {"order": "spins opposed in half of the Am–Am pairs at 6.53 Å and half at 7.97 Å", "energy_meV_per_magnetic_atom": 0.2}]}, "structure": {"cell": {"a": 6.528, "c": 12.983}, "sites": [["Fr", "2a", 0, 0, 0], ["Fr", "4d", 0, 0.5, 0.25], ["Am", "2b", 0, 0, 0.5], ["F", "16m", 0.1917, 0.1917, 0.401]], "relaxed_in": "r²SCAN", "starting_structure": "a guess, made by putting other elements into another crystal's structure, with its cell estimated from like compounds, by learned potentials and a fit to DFT's volumes"}, "ground_state": {"method": "r²SCAN", "program": "dft", "energy_above_hull_meV_per_atom": 0}, "notes_on_the_results": {"notes": ["By their coarse meshes of k-points, the list's energies can be several meV off.", "The lowest orders that were compared lie within 1 meV per magnetic atom of each other, so in this method the crystal would order only below about 10 K, if at all, unless other pairs of spins couple more strongly.", "The magnetic order is undecided, since the lowest states are too close to rank with confidence. One of them has opposed spins and no net moment, and the values are for another.", "This is the lowest state found from four collinear starts. The list's distances and energies, per Am, are from rougher runs with fewer k-points, on the structure relaxed from parallel spins. With the full k-points, and relaxed only where that promised a gain, the best other state lies 0.1 meV per Am higher. In the rougher runs, an opposed order at +0.2 meV per Am has a gap in r²SCAN that is 0.06 eV wider than parallel spins'."]}}